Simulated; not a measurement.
{"formula": "Y3Zn2Al4", "space_group": "C2/m", "property": "electric field gradients and quadrupole couplings", "method": {"name": "r²SCAN", "program": "dft", "known_error": "In our tests on 74 crystals, 83 quadrupole couplings of various elements lay typically 10% from the measured ones, and within 25% four times in five, though small ones can be far off."}, "notes": ["The gradients are for atoms at rest. Vzz is the tensor's principal value of largest size. A coupling is the size of eQVzz/h, for the isotope's tabulated quadrupole moment Q (Stone, IAEA, INDC(NDS)-0833, 2021). A site's number counts its element's sites in the structure's order."], "caution": "Some of these results are doubtful; see the notes after them.", "structure": {"cell": {"a": 10.569, "b": 4.476, "c": 8.529, "beta": 112.31}, "sites": [["Y", "2a", 0, 0, 0], ["Y", "4i", 0.3317, 0, 0.3363], ["Zn", "4i", 0.3917, 0, 0.7233], ["Al", "4i", 0.049, 0, 0.3799], ["Al", "4i", 0.2732, 0, 0.9357]], "relaxed_in": "r²SCAN", "starting_structure": "a calculated one from the Alexandria database"}, "values": {"sites": {"Y1": {"Vzz_1e21_V_per_m2": -4.63, "asymmetry": 0.03}, "Y2": {"Vzz_1e21_V_per_m2": -4.37, "asymmetry": 0.04}, "Zn": {"Vzz_1e21_V_per_m2": 5.12, "asymmetry": 0.15, "isotope": "67Zn", "quadrupole_coupling_size_MHz": 15.1, "highest_NQR_line_MHz": 4.51}, "Al1": {"Vzz_1e21_V_per_m2": 2.35, "asymmetry": 0.06, "Vzz_axis": "at 89° to its shortest bond (to Zn)", "isotope": "27Al", "quadrupole_coupling_size_MHz": 8.33, "highest_NQR_line_MHz": 2.5}, "Al2": {"Vzz_1e21_V_per_m2": 2.2, "asymmetry": 0.17, "Vzz_axis": "at 89° to its shortest bond (to Zn)", "isotope": "27Al", "quadrupole_coupling_size_MHz": 7.81, "highest_NQR_line_MHz": 2.33}}}, "ground_state": {"method": "r²SCAN", "program": "dft", "energy_above_hull_meV_per_atom": 9, "magnetic_order": "none"}, "notes_on_the_results": {"notes": ["By Löwdin's projections, Al1's p orbital along the axis of Vzz holds 0.82 electrons, and the two across it 0.94 each on average; Al2's p orbital along the axis of Vzz holds 0.82 electrons, and the two across it 0.87 each on average. These counts move charge from anions to cations, so they compare only between sites with like neighbours, and to about 0.03 electron. In our tests an imbalance of under 0.2 electron followed the gradient poorly.", "At Y1, Y2 and Zn, a coarser mesh of k-points may change the gradient by up to a quarter, or by 0.04 × 10²¹ V/m² where it is small."]}, "run_times": {"this_property": ["r²SCAN single point with electric field gradients, 2 runs (9 atoms): 11 s (980 k-points) and 19 s (2,268 k-points) on 16 vCPUs (AMD EPYC).", "r²SCAN single point (9 atoms, 480 k-points): 10 s on 16 vCPUs (AMD EPYC).", "Together these used 11 vCPU-minutes."]}}